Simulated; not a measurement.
{"formula": "Ca6SnO8", "space_group": "Fm-3m", "property": "spin–orbit splittings at the band edges", "method": {"name": "r²SCAN with spin–orbit coupling", "program": "dft", "known_error": "In our tests on 11 semiconductors with no atom heavier than tellurium, r²SCAN's split-off energies were typically 5% under the measured ones (in Carrier and Wei, arXiv:cond-mat/0403409), while its gaps are usually too narrow, and its spin splittings have had only one test against measurement (Sakano et al., arXiv:1205.3005)."}, "notes": ["The bands, and so the gap, were made self-consistent with spin–orbit coupling, with no atom moved.", "The crystal has an inversion, which with time reversal keeps every level twofold, so no band's spins are split.", "The remaining notes are on the crystal's structure and ground state.", "The gap in r²SCAN is typically 20 to 30% too narrow, by our tests."], "structure": {"cell": {"a": 9.522}, "sites": [["Ca", "24d", 0, 0.25, 0.25], ["Sn", "4a", 0, 0, 0], ["O", "8c", 0.25, 0.25, 0.25], ["O", "24e", 0.2208, 0, 0]], "relaxed_in": "r²SCAN", "starting_structure": "a calculated one, made by putting other elements into a structure from the Materials Project or the Crystallography Open Database and relaxing it with the learned potential PET-OMat"}, "values": {"r²SCAN_gap_without_the_coupling_eV": 3.89, "r²SCAN_gap_with_the_coupling_eV": 3.88, "valence_top_at": "Γ", "conduction_bottom_at": "Γ", "valence_spin_splitting_meV": 0, "valence_spin_splitting_coefficient_α_eV_Å": 0, "conduction_spin_splitting_meV": 0, "conduction_spin_splitting_coefficient_α_eV_Å": 0}, "ground_state": {"method": "r²SCAN", "program": "dft", "energy_above_hull_meV_per_atom": 14, "magnetic_order": "none"}, "notes_on_the_results": {"notes": ["Without the coupling, the valence edge at Γ is a threefold level. With it, the second pair of levels there lies under 1 meV lower than the first, and the third 39 meV lower. The closest fit to one threefold level has a split-off energy of 39 meV. That doesn't count as a value, since without the coupling another level lies only 192 meV beyond it, and may be among those pairs.", "Without the coupling, the conduction edge isn't a threefold level that lies clear of the other bands, so it gets no split-off energy."]}, "run_times": {"this_property": ["r²SCAN+SOC single point with band energies (15 atoms, 4×4×4 k-mesh, with a search for the band edges): 20 s on 16 vCPUs (AMD EPYC)."]}}